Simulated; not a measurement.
{"formula": "NdVO3", "space_group": "P-1", "property": "dielectric response", "method": {"name": "r²SCAN+U (U = 1 eV on V) finite displacements for the vibrations and the Born charges, by forces and Berry phases, and HSE06 perturbation theory for the electronic permittivity, at 0 K, in its magnetic order", "program": "our DFT code", "known_error": "In our tests of this method on magnetic insulators in which HSE06 gave a value, most of them with a U, the electronic permittivity was typically 5% from the measured one (12 crystals, whose mean errors reached 10%), and the static one typically 7% (15, many measured at room temperature, whose mean errors reached 21%), but no tested crystal had 4f in the core."}, "notes": ["Perturbation theory here doesn't take r²SCAN with spin, so the electronic permittivity is HSE06's, on the same structure.", "The indices and the reflectance, at normal incidence, hold well below the gap and above the vibrations, and the polarisability is by Clausius and Mossotti's relation. A single permittivity is a mean over directions, and the single index and the reflectance follow from the mean electronic permittivity. The principal indices are listed lowest first, and the birefringence is their spread.", "Tensors have x along a and y in the plane of a and b, and a Born tensor is that of the atom at its site's listed position, with a row for each direction of the field. An element's sites are numbered in the structure's order.", "The listed frequencies are harmonic, at Γ and transverse, with each degenerate set given once. Stability away from Γ wasn't calculated.", "The remaining notes are on the crystal's structure and ground state.", "Nd is calculated as trivalent, with its 4f electrons held in the core, so their moment and levels are left out. Its PAW file is pslibrary's, regenerated with an added f projector that was set by agreement with VASP.", "In our tests on oxides, the gap in r²SCAN with a U missed measured ones by 0.5 eV on average, and was about as often too wide as too narrow.", "r²SCAN+U can choose the wrong magnetic order, or give one to a crystal that really has none.", "With a U, an order of the d orbitals can distort a crystal far more than it really does."], "caution": "Some of these results are doubtful; see the notes after them.", "values": {"static_permittivity": 19.2, "electronic_permittivity": 4.91, "ionic_permittivity": 14.3, "refractive_index": 2.22, "principal_refractive_indices": [2.161, 2.2, 2.286], "birefringence": 0.125, "reflectance_below_the_gap": 0.143, "electronic_polarisability_Å3_per_formula_unit": 8.04, "static_permittivity_tensor": [[20.4, -1.2, -0.7], [-1.2, 19.1, -0.6], [-0.7, -0.6, 18.1]], "electronic_permittivity_tensor": [[4.99, -0.22, -0.07], [-0.22, 5.02, -0.04], [-0.07, -0.04, 4.73]], "born_charges_e": [{"site": "Nd1", "mean": 4.13, "tensor": [[4.29, -0.31, 0], [-0.15, 4.14, -0.07], [-0.06, -0.06, 3.95]]}, {"site": "Nd2", "mean": 4.13, "tensor": [[4.32, 0.25, -0.02], [0.1, 4.16, -0.06], [-0.04, 0.04, 3.91]]}, {"site": "V1", "mean": 3.69, "tensor": [[3.71, -0.56, 0.02], [-0.41, 3.38, -0.39], [-0.23, -0.23, 3.98]]}, {"site": "V2", "mean": 3.66, "tensor": [[4.01, 0.2, -0.32], [-0.07, 3.96, -0.12], [-0.31, -0.07, 3.0]]}, {"site": "V3", "mean": 3.68, "tensor": [[3.85, -0.32, -0.4], [0.02, 4.11, -0.06], [-0.36, 0.11, 3.09]]}, {"site": "V4", "mean": 3.7, "tensor": [[3.28, -0.69, 0.07], [-0.73, 3.74, -0.14], [-0.2, -0.03, 4.08]]}, {"site": "O1", "mean": -2.58, "tensor": [[-2.41, 0.35, 0.07], [0.37, -2.01, 0.08], [0.19, 0.07, -3.31]]}, {"site": "O2", "mean": -2.57, "tensor": [[-2.72, -0.57, 0.22], [-0.49, -2.94, 0.23], [0.13, 0.22, -2.06]]}, {"site": "O3", "mean": -2.57, "tensor": [[-2.84, -0.44, 0.08], [-0.58, -2.77, -0.04], [0.05, -0.1, -2.08]]}, {"site": "O4", "mean": -2.67, "tensor": [[-2.92, 0.73, -0.14], [0.87, -3.02, 0.28], [0.05, 0.18, -2.06]]}, {"site": "O5", "mean": -2.65, "tensor": [[-2.8, 0.89, 0.01], [0.69, -3.1, -0.06], [0.06, -0.16, -2.05]]}, {"site": "O6", "mean": -2.59, "tensor": [[-2.36, -0.22, 0.09], [-0.21, -2.04, 0], [0.18, -0.07, -3.38]]}], "infrared_active_frequencies_cm-1": [91, 120, 131, 173, 179, 185, 191, 193, 247, 264, 289, 298, 310, 319, 341, 343, 348, 354, 357, 367, 375, 380, 394, 405, 439, 460, 512, 518, 521, 533, 535, 537, 551], "permittivity_that_each_adds": [0.01, 0.07, 0.08, 1.92, 2.16, 0.45, 1.17, 0.59, 0.0, 0.14, 0.16, 0.06, 0.08, 0.89, 0.48, 0.43, 0.45, 0.24, 0.34, 0.52, 0.03, 0.76, 0.49, 1.18, 0.24, 0.02, 0.0, 0.11, 0.37, 0.06, 0.06, 0.4, 0.31], "other_optical_frequencies_cm-1": [101, 107, 136, 140, 156, 158, 205, 227, 253, 296, 315, 347, 348, 364, 431, 438, 450, 499, 522, 533, 535, 650, 662, 682], "highest_polar_longitudinal_frequency_cm-1": 706}, "structure": {"cell": {"a": 5.445, "b": 5.587, "c": 7.827, "alpha": 89.75, "beta": 89.77, "gamma": 88.69}, "sites": [["Nd", "2i", 0.0072, 0.5504, 0.2501], ["Nd", "2i", 0.484, 0.0532, 0.2497], ["V", "1a", 0, 0, 0], ["V", "1b", 0, 0, 0.5], ["V", "1e", 0.5, 0.5, 0], ["V", "1h", 0.5, 0.5, 0.5], ["O", "2i", 0.0886, 0.023, 0.7545], ["O", "2i", 0.2009, 0.2878, 0.4537], ["O", "2i", 0.2104, 0.2978, 0.046], ["O", "2i", 0.2936, 0.792, 0.4543], ["O", "2i", 0.2941, 0.793, 0.0449], ["O", "2i", 0.4145, 0.5246, 0.7453]], "relaxed_in": "r²SCAN+U (U = 1 eV on V)", "starting_structure": "a calculated one from the Materials Project"}, "ground_state": {"method": "r²SCAN+U", "program": "our DFT code", "energy_above_hull_meV_per_atom": 0, "magnetic_order_without_4f_moments": "antiferromagnetic"}, "notes_on_the_results": {"notes": ["Of the 14.3 that the ions add to the mean permittivity, 2.16 comes from the vibration at 179 cm⁻¹ (kinetic energy 37% O, 35% Nd and 29% V), 1.92 from that at 173 cm⁻¹ (38% O, 32% V and 30% Nd) and 1.18 from that at 405 cm⁻¹ (69% O and 30% V). The polar vibrations' mean frequency, weighted by what each adds and taken over inverse squares, is 237 cm⁻¹.", "The lowest optical vibration's kinetic energy is 89% Nd, and the highest one's 100% O.", "Where the gap without exact exchange is narrow or closed, as it is here, HSE06's electronic permittivity can be far off.", "The structure's symmetry forbids piezoelectricity.", "A comparison in PBEsol, with a U of 2.4 eV on V, on the crystal relaxed again, gave no result. One of its runs stopped before its end. That relaxation, and any run in PBEsol with phonons or Berry phases, count in this record's times, but not in its values.", "The remaining notes are on the crystal's structure and ground state.", "The crystal's structure is within 0.1 Å of space group P2_1/m.", "The crystal's relaxation began in space group Pnma with 20 atoms in the primitive cell, and didn't keep that symmetry.", "Against the structure on which the magnetic orders were first compared, the lowest one's relaxation strains the crystal by up to 2.0% and shifts atoms by up to 0.05 Å."]}, "run_times": {"this_property": ["Our DFT code, r²SCAN+U finite-difference Γ-point phonons with their ground state (40 atoms, 48 k-points, spin-polarised): 4.4 h on 16 vCPUs (AMD EPYC).", "Our DFT code, r²SCAN+U single point with Berry-phase polarisation, 61 runs (40 atoms, 5×5×5 k-mesh, spin-polarised): 1.9 to 6.3 min each on 16 vCPUs, summing to 3.9 h.", "Our DFT code, HSE06 single point (40 atoms, 16 k-points, spin-polarised): 56 min on 16 vCPUs (AMD EPYC).", "Our DFT code, HSE06 DFPT permittivity and Born charges with their ground state (40 atoms, 16 k-points, spin-polarised): 77 min on 32 vCPUs (AMD EPYC).", "Our DFT code, PBEsol+U single point, 2 runs (40 atoms, 3×3×3 k-mesh, spin-polarised): 23 to 26 s each on 16 vCPUs (AMD EPYC).", "Our DFT code, PBEsol+U search for the lowest filling of the orbitals (40 atoms, 8 k-points, spin-polarised, light settings): 4.5 min on 4 vCPUs (AMD EPYC).", "Our DFT code, PBEsol+U relaxation, 2 runs (40 atoms, spin-polarised): 2.9 min (90 k-points, 2 steps) and 9.7 min (3×3×3 k-mesh, 13 steps) on 16 vCPUs (AMD EPYC).", "Our DFT code, PBEsol+U single point with band energies, 2 runs (40 atoms, 90 k-points, spin-polarised): 67 s (bands at 24 k-points) and 3.4 min (bands at 112 k-points) on 16 vCPUs (AMD EPYC).", "Our DFT code, PBEsol+U DFPT Γ-point phonons, permittivity and Born charges with their ground state, unfinished (40 atoms, 48 k-points, spin-polarised): 4.1 h on 16 vCPUs (AMD EPYC).", "Together these used 259 vCPU-hours."]}}